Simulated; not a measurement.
{"formula": "RbMnTiSe3", "space_group": "P2_1/m", "property": "refractive index and optical absorption", "method": {"name": "r²SCAN+rVV10 by independent particles, moved to HSE06's gap, without excitons, local fields, phonons or spin–orbit coupling", "program": "dft", "known_error": "We have no test on magnets, and in our tests on 54 other crystals with direct gaps over 1.2 eV, it missed the refractive index measured below the gap by 3% on average."}, "notes": ["HSE06 can hold up moments and open a false gap in a compound that is really a metal, as many with one d electron or a mixed valence are.", "The onsets share the error of HSE06's gap. In our tests on 44 magnetic insulators of 3d metals, HSE06 missed the measured gap, mostly an edge of absorption, by 0.7 eV on average, and was usually too wide.", "The remaining notes are on the crystal's structure and ground state.", "Without a U, the gap in r²SCAN+rVV10 of a compound with moments on an open d shell can be several times too narrow.", "r²SCAN+rVV10 can choose the wrong magnetic order, or give one to a crystal that really has none."], "caution": "Some of these results are doubtful; see the notes after them.", "structure": {"cell": {"a": 3.875, "b": 10.187, "c": 7.822, "beta": 103.23}, "sites": [["Rb", "2e", 0.2411, 0.25, 0.5043], ["Mn", "2e", 0.4973, 0.25, 0.0663], ["Ti", "2a", 0, 0, 0], ["Se", "2e", 0.9113, 0.25, 0.8685], ["Se", "4f", 0.379, 0.5447, 0.7683]], "relaxed_in": "r²SCAN+rVV10", "starting_structure": "a calculated one from the Alexandria database"}, "values": {"refractive_index_at_long_wavelengths": 2.62, "electronic_permittivity": 6.88, "refractive_index_at_589_nm": 3.22, "refractive_index_at_589_nm_by_polarisation": {"nearly perpendicular to the ab plane": 2.53, "along b": 3.32, "at 7° from a": 3.7}, "birefringence_at_long_wavelengths": 0.403, "birefringence_at_589_nm": 1.166, "abbe_number": null, "onset_of_direct_absorption_at_1_per_μm_eV": 1.82, "onset_above_band_gap_eV": 0.2, "onset_of_direct_absorption_at_10_per_μm_eV": 2.2, "direct_absorption_at_589_nm_per_μm": 3.5, "efficiency_of_an_ideal_solar_cell_0.5_μm_thick_by_direct_absorption_percent": 24.8}, "ground_state": {"method": "r²SCAN+rVV10", "program": "dft", "energy_above_hull_meV_per_atom": 37, "magnetic_order": "antiferromagnetic"}, "notes_on_the_results": {"notes": ["Every transition is moved up by 1.05 eV, which makes the least direct gap 1.64 eV, as in HSE06. The band gap in HSE06 is 1.62 eV, and without phonons nothing is absorbed between the two.", "The transition across r²SCAN+rVV10's least direct gap is forbidden or nearly so: its Kane energy 2|p|²/m is under 0.01 eV. The first transition at that point whose mean Kane energy is 1 eV or more lies 1.73 eV higher.", "Some polarisation reaches 1 per μm at 1.77 eV, and at 1.99 eV all of them do, a spread of 0.22 eV. The first polarisation lies perpendicular to the bc plane and the last nearly perpendicular to the ab plane, 73° apart.", "Up to 9 eV, the mean ε₂, smoothed by 0.1 eV, has peaks of 5.4 at 2.7 eV, 7.0 at 4.1 eV and 5.8 at 4.9 eV.", "Light of 589 nm lies above the direct gap, so the index there is the real part of a complex one, which we haven't tested and which can change fast with the wavelength. The mean index rises by 0.0906 from 656 to 486 nm, for an Abbe number of 24.7, which doesn't count, since the crystal absorbs at or near those wavelengths.", "Sunlight (AM1.5G) offers 24.9 mA/cm² above the band gap of 1.62 eV, of which a film 500 nm thick on a mirror, with no reflection at its front, absorbs 20.5. With only the radiative loss of a perfect absorber with that gap, a film's efficiency would be 24.8%. That is as uncertain as the absorption near the edge.", "The shift exceeds the gap that it corrects, so the strength of the absorption near the edge is uncertain. Where that absorption is strong, the index is uncertain too, even at long wavelengths. In a magnet one shift for all transitions is crude, and those within an ion's own shell, which colour many such crystals, are missing.", "The remaining notes are on the crystal's structure and ground state.", "The crystal's relaxation began in space group Cmcm with 12 atoms in the primitive cell, and didn't keep that symmetry."]}, "run_times": {"this_property": ["HSE06 single point with band energies (24 atoms, 12 k-points, bands at 9 k-points, spin-polarised): 93 s on 32 vCPUs (Intel Xeon).", "r²SCAN+rVV10 single point with independent-particle optics (24 atoms, 60 k-points, 30-point k-mesh for the optics, 317 bands, k·p interpolation between the k-points, spin-polarised): 87 s on 16 vCPUs (AMD EPYC).", "r²SCAN+rVV10 single point with independent-particle optics (24 atoms, 60 k-points, 1 k-point for the optics, 76 empty bands, spin-polarised): 1.7 min on 16 vCPUs (Intel Xeon).", "Together these used 99 vCPU-minutes."]}}